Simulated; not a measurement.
{"film": "amorphous Ga–Zn oxide (Ga:Zn = 1:2)", "defect": "one H in an oxygen vacancy", "method": "Plane-wave PAW DFT in VASP 6.6.1, with the potentials In_d, Ga_d_GW, Zn, O and H, at 450 eV, in a periodic amorphous cell of about 72 metal atoms, made self-consistent at the one k-point (¼, ¼, ¼). Each run begins with a rough one in PBEsol, which in a charged cell gives a BRMIX warning, as it starts from neutral atoms. Every run is a single point at a structure that r²SCAN relaxed in our DFT code, in a cell that a learned potential had quenched. A defect's structure is a minimum from a search about one site. It needn't be the lowest there, nor its charge the stable one. The cell has one defect for about 100 O, and a uniform background cancels any charge. Its O are matched to the perfect film's by the least movement, which also names any vacant site, and a distance from the defect is from the nearest of that site and its H. r²SCAN and LAK are meta-GGAs, and HSE06 is a screened hybrid. A quadrupole coupling, as NMR sees it, is C_Q = eQV_zz/h, where V_zz is the largest principal value in size of the electric field gradient at the nucleus, with the atoms at rest and no spin. η is that tensor's asymmetry, from 0 to 1, and near 1 the sign of C_Q means little. Q is 2.85783 for ²H, −25.58 for ¹⁷O, 772 for ¹¹⁵In, 107 for ⁷¹Ga and 122 for ⁶⁷Zn, in mb (Pyykkö, Mol. Phys. 116, 1328, 2018), the last good to 8%. The cores are frozen, so their polarisation is left out. The atoms described are any H, any hydroxyl's O, the nearest metal to any H on metal and, where electrons are trapped, the nearby metal or pair of metals whose spheres gain most s electrons in r²SCAN. Beside an H, those must also match the metals that hold the electrons in our DFT code. If that leaves no O or no metal, the most changed one is added, which is that within 4 Å whose 1s level the defect moves most, up or down. In, Ga and Zn count as bonded to O within 2.65, 2.35 and 2.5 Å, and to H within 2.45, 2.2 and 2.25, and H to O within 1.3.", "film's_making": "The film is modelled by 7 cubic, periodic and stoichiometric cells of 156 atoms, with no surface and no hydrogen of their own. A learned potential cooled each from a melt, at 30 K/ps from 1,900 to 700 K, at no pressure. Most compositions were cooled more slowly, but those like this one then tend to crystallise. 1 more of this film's cells was dropped for beginning to crystallise. r²SCAN relaxed the cells to zero pressure, though a cube keeps a shear stress of about 1 GPa, and aged them: it put a vacancy (neutral, and +2) or a proton at each O, or a hydride beside each metal atom, relaxed, undid that and relaxed again, and kept any form that was over 0.04 eV lower with no O–O or metal–metal bond. A wider search can still find lower ones. A sputtered or ALD film isn't made so, and its structure may differ.", "known_errors": "Against PySCF's r²SCAN with all electrons in 11 small molecules, the gradients at In, Ga and Zn were on average 10 to 12% too small with the usual potentials, and 2 to 4% with semicore ones, which free the next s and p shells. With either they were about 4% too small at O, and 3% too large at H. In four cells of amorphous InGaZnO₄, semicore potentials raised In's by 10%, Ga's by 9% and Zn's by 4%. No value here is corrected for that. In five defects' cells with the usual potentials, a cutoff of 600 eV or four k-points moved an element's in r²SCAN by under 1% on average. No larger cell was tried, and no second code has repeated a film.", "lab_check": "Against seven measured couplings of Zn, Ga and O in crystalline oxides and hydroxides, r²SCAN's median miss was 20%, which misses our bar of 15%, LAK's 20% and HSE06's 18%. r²SCAN's were 20 to 26% too small at three Ga, 43% at the one Zn, and up to 17% too large at three O. With semicore potentials, which we tried afterwards, its median miss was 18%. We found none at In or H, or in a film.", "series": "Quadrupole couplings: single H atoms in oxygen vacancies in amorphous Ga–Zn oxide (Ga:Zn = 1:2)", "cell": {"name": "cell 7, site 122", "atoms_with_no_defect": "Ga24 Zn48 O84", "side_Å": 12.62, "film's_density_g/cm³": 5.14}, "charge": "+1", "hydrogen_is": "H on metal", "metals_about_the_vacant_site_in_the_perfect_film": "Ga3", "atoms_within_4_Å_of_the_defect_or_described_below,_by_their_numbers_in_this_cell,_xyz_in_Å": "the vacant site: -1.80 -1.00 0.48; H 155: 0.00 0.00 0.00; O 141: -2.50 -1.27 -0.47; Ga 18: -0.78 -0.90 -1.10; Zn 59: -0.77 1.50 0.39; Ga 20: -3.57 0.18 -0.01; Ga 11: -1.12 -0.83 2.82; Zn 43: -3.13 -3.09 -0.27; O 98: -1.29 0.97 2.19; O 109: -0.13 -2.20 2.25; O 150: 0.41 -2.25 -1.48; O 87: -2.49 1.59 -0.45; O 147: -0.67 -0.20 -2.79; O 140: 0.34 2.88 -0.31; O 111: 1.60 1.67 2.14; O 94: -2.78 -0.98 3.51; O 110: -4.41 0.55 1.58; Zn 47: 2.89 0.37 1.44; O 90: 3.39 0.30 -0.44; O 78: -4.53 -3.01 1.08; Zn 54: -3.24 0.83 3.12; O 82: -2.01 -4.48 1.10; Zn 32: 0.80 -1.37 -3.34; Zn 24: -0.27 -4.08 1.85; Ga 21: 0.08 1.92 3.17; Ga 15: 0.62 3.01 -2.10; O 129: -4.94 0.39 -1.26; O 128: 2.77 -1.37 2.32; Ga 13: 1.48 -3.58 -0.93; O 105: -2.46 -4.35 -1.57", "about_this_form": ["The perfect film here is a lower form of the cell, to which the search for this defect led."], "nuclei": [{"nucleus": "²H of atom 155", "is": "an H on metal", "neighbours_(and_how_many_O_each_metal_has)": "Ga at 1.62 Å (3 O), Zn at 1.73 Å (3 O); nearest O at 2.72 and 2.72 Å", "C_Q_MHz": {"r²SCAN": 0.066, "LAK": 0.069, "HSE06": 0.067}, "η": {"r²SCAN": 0.48, "LAK": 0.47, "HSE06": 0.49}}, {"nucleus": "¹⁷O of atom 129", "is": "the most changed O within 4 Å", "neighbours_(and_how_many_O_each_metal_has)": "Zn at 1.82 Å (3 O), Ga at 1.87 Å (4 O), Zn at 1.97 Å (4 O)", "from_the_defect_Å": 3.85, "in_the_perfect_film": "Zn at 1.91 Å (4 O), Zn at 1.92 Å (4 O), Ga at 1.96 Å (5 O), Zn at 2.24 Å (4 O)", "moved_from_there_Å": 0.45, "in_the_perfect_film_in_r²SCAN": {"C_Q_MHz": 3.01, "η": 0.86}, "C_Q_MHz": {"r²SCAN": 4.45, "LAK": 4.24, "HSE06": 4.5}, "η": {"r²SCAN": 0.18, "LAK": 0.18, "HSE06": 0.19}}, {"nucleus": "⁷¹Ga of atom 18", "is": "the nearest metal to an H on metal", "neighbours": "O at 1.83, 1.84 and 1.87 Å; H at 1.62 Å; nearest metal Zn at 2.78 Å", "from_the_defect_Å": 1.62, "in_the_perfect_film": "O at 1.83, 1.86, 1.87 and 1.93 Å; nearest metal Ga at 2.82 Å", "moved_from_there_Å": 0.58, "in_the_perfect_film_in_r²SCAN": {"C_Q_MHz": 31.7, "η": 0.51}, "C_Q_MHz": {"r²SCAN": 9.8, "LAK": 9.7, "HSE06": 10.0}, "η": {"r²SCAN": 0.86, "LAK": 0.87, "HSE06": 0.94}}], "other_atoms_within_4_Å": {"columns": "the atom (and its neighbours), its distance from the defect in Å, C_Q in MHz in the perfect film in r²SCAN, the same here in r²SCAN, LAK and HSE06, and η here in r²SCAN", "rows": ["O 141 (Ga2Zn, was Ga2Zn2) 1.22 1.99 4.86 4.44 5.10 0.60", "Zn 59 (3 O and 1 H, was 4 O) 1.73 30.9 20.3 20.4 20.4 0.73", "Ga 20 (4 O, was 5 O) 2.18 -7.0 -12.6 -12.5 -13.0 0.33", "Ga 11 (4 O) 2.44 27.2 27.1 27.2 28.5 0.95", "Zn 43 (4 O, was 3 O) 2.59 51.6 34.7 35.4 35.2 0.34", "O 98 (Ga2Zn2) 2.65 2.62 -2.29 -2.22 -2.37 0.52", "O 109 (GaZn2) 2.71 5.03 -4.61 -4.31 -4.81 0.78", "O 150 (Ga2Zn) 2.72 -5.75 5.48 5.06 5.67 0.93", "O 87 (GaZn2) 2.83 4.06 4.19 3.86 4.35 0.23", "O 147 (GaZn2) 2.88 -4.37 4.63 4.20 4.87 0.78", "O 140 (GaZn3) 2.91 -3.60 -3.09 -2.92 -3.25 0.80", "O 111 (GaZn2) 3.15 5.61 5.25 4.89 5.40 0.93", "O 94 (GaZn2) 3.18 4.97 4.63 4.32 4.82 0.17", "O 110 (GaZn3) 3.22 3.62 3.56 3.37 3.65 0.85", "Zn 47 (4 O) 3.25 17.5 18.3 18.8 18.8 0.30", "O 90 (GaZn2) 3.43 5.76 5.66 5.26 5.84 0.24", "O 78 (GaZn2) 3.45 5.46 5.07 4.75 5.22 0.82", "Zn 54 (4 O) 3.51 27.6 29.1 29.6 29.7 0.45", "O 82 (GaZn3, was GaZn2) 3.54 4.39 2.99 2.76 3.13 0.67", "Zn 32 (4 O, was 5 O) 3.69 15.7 16.5 16.9 16.8 0.42", "Zn 24 (4 O) 3.70 17.5 18.5 18.8 18.8 0.15", "Ga 21 (5 O, was 4 O) 3.71 13.6 -21.9 -22.0 -22.7 0.60", "Ga 15 (4 O) 3.72 -18.2 12.7 12.7 -13.3 0.98", "O 128 (Zn4) 3.87 1.16 1.13 1.10 1.14 0.75", "Ga 13 (4 O) 3.98 24.2 23.0 23.0 23.9 0.34", "O 105 (GaZn2) 3.98 4.55 5.09 4.68 5.28 0.46"]}, "run_times": ["r²SCAN ground state, with core levels and field gradients, in VASP, 2 runs (156 atoms): 458 to 475 s each on 16 vCPUs (AMD EPYC).", "LAK ground state, with core levels and field gradients, in VASP (156 atoms): 498 s on 16 vCPUs (AMD EPYC).", "HSE06 ground state, with core levels and field gradients, in VASP (156 atoms): 3,093 s on 16 vCPUs (AMD EPYC)."]}